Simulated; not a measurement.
{"formula": "CoPO4", "space_group": "Pnma", "property": "magnetic ground state among collinear orders", "method": {"name": "r²SCAN+U (U = 2.3 eV on Co)", "program": "dft", "known_error": "On oxides and halides with a U in our tests, it told rightly whether a magnet has a net moment or is an antiferromagnet in 158 of 184, missed measured ordered moments by 0.3 μB on average, and gave an order to 10 of 11 that really have none. Its competing phases and elements may have used one too. Put on one zero, their energies agreed within 0.13 meV per atom in nine of ten, but about one magnetic run in fifty ended in another state."}, "notes": ["The moments are spins alone, and a site's is that within a sphere whose radius is about 0.4 of its atom's shortest bond.", "A label such as O1 counts that element's sites, in the structure's order.", "In our tests on oxides, the gap in r²SCAN with a U missed measured ones by 0.5 eV on average, and was about as often too wide as too narrow."], "caution": "Some of these results are doubtful; see the notes after them.", "structure": {"cell": {"a": 9.592, "b": 5.819, "c": 4.8}, "sites": [["Co", "4c", 0.2312, 0.25, 0.0508], ["P", "4c", 0.4079, 0.25, 0.6133], ["O", "4c", 0.066, 0.25, 0.8465], ["O", "4c", 0.3781, 0.25, 0.301], ["O", "8d", 0.161, 0.5434, 0.2651]], "relaxed_in": "r²SCAN+U (U = 2.3 eV on Co)", "starting_structure": "a calculated one from the Materials Project"}, "values": {"magnetic_order": "antiferromagnetic", "kind_of_order_is_decided_in_this_method": false, "net_moment_μB_per_formula_unit": 0.0, "site_moments_μB": {"Co": [2.98, -2.98], "O1": [0.12, -0.12], "O2": [0.15, -0.15]}, "list_of_orders": [{"order": "spins opposed in half of the Co–Co pairs at 3.80 Å, all at 4.82 Å and all at 5.14 Å", "energy_meV_per_magnetic_atom": -31}, {"order": "spins opposed in half of the Co–Co pairs at 3.80 Å, none at 4.82 Å and all at 5.14 Å", "energy_meV_per_magnetic_atom": -30}, {"order": "the ground state's order (spins opposed in all of the Co–Co pairs at 3.80 Å, none at 4.82 Å and all at 5.14 Å)", "energy_meV_per_magnetic_atom": -30}, {"order": "spins opposed in half of the Co–Co pairs at 3.80 Å, all at 4.82 Å and half at 5.14 Å", "energy_meV_per_magnetic_atom": -30}, {"order": "parallel spins", "energy_meV_per_magnetic_atom": 0}]}, "ground_state": {"method": "r²SCAN+U", "program": "dft", "energy_above_hull_meV_per_atom": 53}, "notes_on_the_results": {"notes": ["By their coarse meshes of k-points, the list's energies can be several meV off.", "Another structure of this formula, one from the Materials Project in space group Cmcm, lies 38 meV per atom below the crystal.", "Spins are opposed in all of the Co–Co pairs at 3.79 Å and in none at 4.80 Å. The spins form alternating (110) layers, 2.5 Å apart.", "This is the lowest state found from 14 collinear starts. The list's distances and energies, per Co, are from rougher runs with fewer k-points, on the structure relaxed from parallel spins. With the two compared states relaxed and with the full k-points, this state lies 32 meV per Co below parallel spins. The order that is lowest in the list has no final run to set against this one, so the pattern of the opposed spins is in doubt. The list leaves out further states, from −29 up.", "The electrons with a U may settle in several states, and this is the lowest that a search found in this cell."]}}